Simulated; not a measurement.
{"formula": "Pt2TiSi", "space_group": "Cmcm", "property": "optical response and colour of a metal", "method": {"name": "r²SCAN", "program": "dft", "known_error": "In our tests on 21 metals, its reflectance near 633 nm missed the measured one by 4 percentage points in the median, but by 19 to 28 in copper, TiN and AuAl₂, and in an earlier test by 38 in VN."}, "notes": ["The spectrum is that of independent particles, without local fields or spin–orbit coupling. The free electrons' damping isn't calculated, but taken as 0.1 eV. The transitions between bands are smeared by 0.1 eV, and their lifetimes, which would smooth peaks and dips, are left out.", "A reflectance is a flat surface's at normal incidence, and the colour is that of its mirror reflection in daylight. They and ε are means over polarisations. The film is free-standing and has that mean ε, and the sunlight is AM1.5G. The sphere is far smaller than the wavelength, and a value for a range is a mean over photon energy.", "The lowest plasmon is taken as the first energy at which ε₁ rises through zero with an ε₂ under 2, or under 5 if that zero is sharp. The strongest peak of energy loss can lie far higher. Over 8 eV ε₁ often grazes zero, so the plasmon can be many eV wide, and another zero could have counted. Its energy hasn't been tested against measurement."], "values": {"unscreened_plasma_energy_of_free_electrons_eV": 3.35, "least_unscreened_plasma_energy_over_polarisations_eV": 2.63, "polarisation_of_plasmon_and_onset": "along c", "lowest_plasmon_eV": 19.65, "interband_onset_eV": null, "reflectance_percent": {"450 nm": 54, "550 nm": 56, "633 nm": 55, "650 nm": 55}, "permittivity_at_633_nm": {"ε1": 11, "ε2": 27}, "interband_ε2": {"0.5 eV": 17, "0.75 eV": 21, "1 eV": 18, "1.25 eV": 25, "1.5 eV": 30, "2 eV": 27, "3 eV": 17, "5 eV": 9.4}, "colour_CIELAB": {"L*": 80, "a*": -1, "b*": 2, "C*": 2}, "sunlight_absorbed_by_an_opaque_piece_percent": 46, "daylight_through_a_10_nm_film_percent": 16, "width_of_hyperbolic_range_eV": 0.0, "absorption_of_a_small_sphere_in_water_um2_per_um3": {"400 to 700 nm": 11, "700 to 1350 nm": 3.3}, "mean_interband_ε2_from_800_to_2500_nm": 22}, "structure": {"cell": {"a": 3.732, "b": 9.418, "c": 6.834}, "sites": [["Pt", "8f", 0, 0.1373, 0.0473], ["Ti", "4c", 0, 0.4455, 0.25], ["Si", "4c", 0, 0.7273, 0.25]], "relaxed_in": "r²SCAN", "starting_structure": "a calculated one from the Alexandria database"}, "ground_state": {"method": "r²SCAN", "program": "dft", "energy_above_hull_meV_per_atom": 52, "magnetic_order": "none"}, "notes_on_the_results": {"notes": ["The free electrons' plasma energy is 3.35 eV (3.3 along a, 2.6 along b and 4.0 along c). The plasmon is given for light polarised along c, where the crystal conducts best. That polarisation's ε₁ first rises through zero at 0.75 eV, but with an ε₂ of 15 that is too damped to count as a plasmon. The lowest zero that is sharp, or has little loss, is the plasmon at 19.65 eV.", "Up to 8 eV, the mean ε₂ of the transitions between bands has a local peak of 30 at 1.5 eV. For light polarised along c, the ε₂ of the transitions between bands is already over 1 at 0.3 eV, the lowest energy that is looked at, so no onset is given. A clear window, in which it stays under 1 just above the plasmon, is looked for only where the plasmon lies under 5 eV.", "At 633 nm, depending on the polarisation, it reflects 53% along a, 59% along b and 54% along c, a contrast of 6 points.", "The absorption of a small sphere of it in water has no strong, clear peak between 0.5 and 5 eV, but rises to 50 μm² per μm³ by 5 eV. The sphere's plasmon needs ε₁ near −3.5 and a small ε₂.", "From 4.15 eV to 5.35 eV, ε₁ is negative for one polarisation and positive for another, and that is the widest of several such stretches. But to count as hyperbolic it has to be larger in size than ε₂ in both, and no such range is 0.05 eV wide. Within that stretch it comes nearest at 4.60 eV, where ε is −2.2 + 8.7i along a, 1.3 + 8.5i along b and 1.1 + 9.8i along c."]}, "run_times": {"this_property": ["r²SCAN single point with independent-particle optics (8 atoms, 540 k-points, 270-point k-mesh for the optics, 121 bands, k·p interpolation between the k-points): 93 s on 4 vCPUs (AMD EPYC)."]}}